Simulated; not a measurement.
{"formula": "RbKSn2Bi2", "space_group": "P3m1", "property": "Bader charges", "method": {"name": "r²SCAN+rVV10, with Bader's analysis of the density", "program": "our DFT code", "known_error": "In our tests on over 100 crystals, our DFT code's and VASP's mean charges of an element differed by 0.01 e in the median, and by about 0.3 e at most, in perchlorates, where our DFT code's match a calculation with all the electrons."}, "notes": ["A Bader charge is not an oxidation state: in a salt it's usually smaller, and in an alloy it also counts how the atoms share the space.", "Our own script averages the atoms' charges, and gives any maximum of the density on a bond between two like atoms of a non-metal or metalloid to those atoms.", "The values leave out spin–orbit coupling.", "The remaining notes are on the crystal's structure and ground state.", "The ground state's two gaps alone don't show whether spin–orbit coupling has inverted the bands.", "Without spin–orbit coupling, the gap in r²SCAN+rVV10 of a compound of Pb, Bi or Po can be far wider than the real one, as it is in PbTe and Bi₂Te₃."], "values": {"mean_charges_e": {"Rb": 0.72, "K": 0.75, "Sn": -0.12, "Bi": -0.62}, "mean_basin_volumes_Å3": {"Rb": 31.8, "K": 24.1, "Sn": 42.0, "Bi": 46.8}}, "structure": {"cell": {"a": 4.511, "c": 13.246}, "sites": [["Rb", "1a", 0, 0, 0], ["K", "1b", "1/3", "2/3", 0.4997], ["Sn", "1c", "2/3", "1/3", 0.3096], ["Sn", "1c", "2/3", "1/3", 0.7966], ["Bi", "1a", 0, 0, 0.6861], ["Bi", "1b", "1/3", "2/3", 0.1991]], "relaxed_in": "r²SCAN+rVV10", "starting_structure": "a calculated one from the Open Quantum Materials Database"}, "ground_state": {"method": "r²SCAN+rVV10", "program": "our DFT code", "energy_above_hull_meV_per_atom": 0, "magnetic_order": "none"}, "run_times": {"this_property": ["Our DFT code, r²SCAN+rVV10 single point with Bader charges (6 atoms, 192 k-points): 19 s on 4 vCPUs (Intel Xeon)."]}}